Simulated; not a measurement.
{"material": "β-Al₀.₂₅In₀.₂₅Ga₁.₅O₃/β-AlIn₀.₂₅Ga₀.₇₅O₃ on β-Ga₂O₃(001)", "family": "junctions of β-Ga₂O₃'s alloys", "design": {"substrate": "beta-Ga2O3", "face": "001", "first": "beta-Al0.25In0.25Ga1.5O3", "second": "beta-AlIn0.25Ga0.75O3"}, "junction": "β-Al₀.₂₅In₀.₂₅Ga₁.₅O₃/β-AlIn₀.₂₅Ga₀.₇₅O₃ on β-Ga₂O₃(001)", "structure": "β-gallia", "substrate": "β-Ga₂O₃", "face": "(001)", "method": {"program": "dft", "version": "0.2.0 for most permittivities and relaxations of superlattices", "settings": "PAW at 520 eV. Each layer is relaxed in r²SCAN as a strained bulk crystal. Its band edges are those of a dielectric-dependent hybrid, which is PBE0 with its share of exact exchange set once to the inverse of the layer's electronic permittivity in r²SCAN. r²SCAN adds the shifts from a finer k-mesh and from spin–orbit coupling. The potentials at the atoms of an r²SCAN superlattice line up the two layers, whose middles are held while the interfaces relax, and the barriers are the mean of its two interfaces'."}, "check_against_measurements": {"summary": "The barrier for electrons was compared with 10 measured junctions of β-(Al,Ga)₂O₃ on β-Ga₂O₃ (Bhuiyan et al., 2020, 2021 and 2023; Wakabayashi et al., 2018), each a valence offset from photoemission plus measured gaps, with up to 52% Al, which was rounded to eighths. Its mean error was 0.07 eV in a value and 0.12 eV in a change between two junctions, but nine of the ten come from one laboratory and are uncertain by 0.15 to 0.2 eV, and four are on (100), which isn't offered here since its calculated value depends by up to 0.2 eV on where the alloy's cell is cut. The barrier for holes, on which the type of alignment rests, failed its check, and the face's effect, alloys with In or more Al, other substrates and the gaps are unchecked.", "properties": {"barrier for electrons": {"bar": "met", "least_change_taken_as_resolved": "0.2 eV"}}, "failed": {"barrier for holes": "an error in a change of 0.133 eV, against a bar of 0.06 and 0.125 for predicting no change"}}, "warnings": "An alloy is one small ordered cell, the interfaces are undoped, and the atoms don't vibrate. Whether a layer could be grown, or would relax its strain, separate or take another structure, is untested.", "definitions": "The barrier for electrons is the second layer's conduction edge less the first's, and that for holes is the first's valence edge less the second's. Of the four methods, the last is the result, and the only one that the check against measurements speaks of. The substrate only sets the lattice in the plane. Strain is positive under tension, against a lattice that in an alloy is interpolated linearly between calculated ones.", "barriers_from_the_first_layer_into_the_second_eV": {"r²SCAN": {"electrons": 0.487, "holes": -0.056}, "HSE06": {"electrons": 0.447, "holes": -0.032}, "dielectric-dependent hybrid": {"electrons": 0.536, "holes": 0.134}, "that hybrid with spin–orbit coupling": {"electrons": 0.536, "holes": 0.134}}, "calculated_alignment": "straddling (type I)", "layers": [{"material": "β-Al₀.₂₅In₀.₂₅Ga₁.₅O₃", "is_an_ordered_model_of_an_alloy": true, "strains_along_the_cell_vectors_in_the_plane_percent": [-1.02, -1.01], "principal_strains_in_the_plane_percent": [-1.02, -1.01], "strain_along_the_growth_percent": 0.82, "mean_bonds_A": {"In–O": 2.133, "Al–O": 1.945, "Ga–O": 2.001, "Ga–O in tetrahedra": 1.843}, "electronic_permittivity_r2scan": 3.7, "share_of_exact_exchange": 0.27, "orbitals_of_the_edges_r2scan": {"valence": {"O 2p": 0.981, "Ga 4p": 0.007, "Ga 3d": 0.005}, "conduction": {"O 2s": 0.305, "O 2p": 0.037, "In 5s": 0.124, "Al 3s": 0.037, "Ga 4s": 0.48, "Ga 4p": 0.015}}, "gap_eV": {"r²SCAN": 2.997, "HSE06": 4.113, "dielectric-dependent hybrid": 5.035, "that hybrid with spin–orbit coupling": 5.036}, "structure_before_relaxing_A": {"symbols": ["O", "O", "O", "O", "O", "O", "O", "O", "O", "O", "O", "O", "In", "Al", "Ga", "Ga", "Ga", "Ga", "Ga", "Ga"], "cell": [[12.254, 0.0, 0.0], [0.0, 3.039, 0.0], [-1.356653, 0.0, 5.714983]], "positions": [[1.872678, 0.0, 0.628648], [7.999678, 1.5195, 0.628648], [5.729324, 0.0, 1.468751], [11.856324, 1.5195, 1.468751], [9.541201, 0.0, 2.497448], [3.414201, 1.5195, 2.497448], [1.356146, 0.0, 3.217535], [7.483146, 1.5195, 3.217535], [5.168023, 0.0, 4.246232], [-0.958977, 1.5195, 4.246232], [9.024669, 0.0, 5.086335], [2.897669, 1.5195, 5.086335], [7.661651, 0.0, 1.794505], [1.534651, 1.5195, 1.794505], [3.235696, 0.0, 3.920478], [9.362696, 1.5195, 3.920478], [10.873026, 0.0, 1.171571], [4.746026, 1.5195, 1.171571], [0.024321, 0.0, 4.543411], [6.151321, 1.5195, 4.543411]]}, "structure_after_relaxing_A": {"symbols": ["O", "O", "O", "O", "O", "O", "O", "O", "O", "O", "O", "O", "In", "Al", "Ga", "Ga", "Ga", "Ga", "Ga", "Ga"], "cell": [[12.254, 0.0, 0.0], [0.0, 3.039, 0.0], [-1.344973, 0.0, 5.726846]], "positions": [[1.863826, -0.0, 0.700384], [8.060545, 1.5195, 0.471579], [5.551472, -0.0, 1.361045], [11.958972, 1.5195, 1.504156], [9.684866, 0.0, 2.599188], [3.313929, 1.5195, 2.453299], [1.331437, -0.0, 3.173533], [7.534432, 1.5195, 3.350351], [5.105568, -0.0, 4.176462], [-0.862609, 1.5195, 4.330888], [9.162024, 0.0, 5.180078], [2.814063, 1.5195, 5.012792], [7.634461, -0.0, 1.816306], [1.510571, 1.5195, 1.824376], [3.195751, -0.0, 3.849309], [9.488, 1.5195, 4.024526], [10.966371, 0.0, 1.237881], [4.564347, 1.5195, 1.074418], [0.121343, 0.0, 4.620053], [6.090899, 1.5195, 4.50784]]}}, {"material": "β-AlIn₀.₂₅Ga₀.₇₅O₃", "is_an_ordered_model_of_an_alloy": true, "strains_along_the_cell_vectors_in_the_plane_percent": [0.34, 0.6], "principal_strains_in_the_plane_percent": [0.34, 0.6], "strain_along_the_growth_percent": 0.02, "mean_bonds_A": {"In–O": 2.133, "Al–O": 1.958, "Ga–O in tetrahedra": 1.843, "Al–O in tetrahedra": 1.798}, "electronic_permittivity_r2scan": 3.4, "share_of_exact_exchange": 0.294, "orbitals_of_the_edges_r2scan": {"valence": {"O 2p": 0.98, "Al 3p": 0.007}, "conduction": {"O 2s": 0.285, "O 2p": 0.09, "In 5s": 0.163, "Al 3s": 0.141, "Al 3p": 0.008, "Ga 4s": 0.298, "Ga 4p": 0.011}}, "gap_eV": {"r²SCAN": 3.428, "HSE06": 4.528, "dielectric-dependent hybrid": 5.705, "that hybrid with spin–orbit coupling": 5.706}, "structure_before_relaxing_A": {"symbols": ["O", "O", "O", "O", "O", "O", "O", "O", "O", "O", "O", "O", "In", "Al", "Al", "Al", "Ga", "Ga", "Al", "Ga"], "cell": [[12.254, 0.0, 0.0], [0.0, 3.039, 0.0], [-1.336968, 0.0, 5.59338]], "positions": [[1.874844, 0.0, 0.615272], [8.001844, 1.5195, 0.615272], [5.734383, 0.0, 1.437499], [11.861383, 1.5195, 1.437499], [9.549803, 0.0, 2.444307], [3.422803, 1.5195, 2.444307], [1.367229, 0.0, 3.149073], [7.494229, 1.5195, 3.149073], [5.182649, 0.0, 4.155881], [-0.944351, 1.5195, 4.155881], [9.042189, 0.0, 4.978108], [2.915189, 1.5195, 4.978108], [7.667832, 0.0, 1.756321], [1.540832, 1.5195, 1.756321], [3.2492, 0.0, 3.837059], [9.3762, 1.5195, 3.837059], [10.877062, 0.0, 1.146643], [4.750062, 1.5195, 1.146643], [0.039971, 0.0, 4.446737], [6.166971, 1.5195, 4.446737]]}, "structure_after_relaxing_A": {"symbols": ["O", "O", "O", "O", "O", "O", "O", "O", "O", "O", "O", "O", "In", "Al", "Al", "Al", "Ga", "Ga", "Al", "Ga"], "cell": [[12.254, 0.0, 0.0], [0.0, 3.039, 0.0], [-1.364949, 0.0, 5.610081]], "positions": [[1.808498, -0.0, 0.628786], [8.062343, 1.5195, 0.449334], [5.549561, -0.0, 1.362274], [11.947507, 1.5195, 1.499186], [9.696151, 0.0, 2.585628], [3.280902, 1.5195, 2.424053], [1.323047, 0.0, 3.18944], [7.573299, 1.5195, 3.324732], [5.024516, -0.0, 4.069079], [-0.863405, 1.5195, 4.240755], [9.226523, 0.0, 5.025425], [2.862748, 1.5195, 4.87673], [7.638249, 0.0, 1.789975], [1.497318, 1.5195, 1.775201], [3.146693, -0.0, 3.775803], [9.518249, 1.5195, 3.940424], [10.962778, 0.0, 1.209704], [4.560735, 1.5195, 1.061605], [0.041954, 0.0, 4.493204], [6.032838, 1.5195, 4.379474]]}}], "superlattice": {"thicknesses_A": {"β-Al₀.₂₅In₀.₂₅Ga₁.₅O₃": 14.3, "β-AlIn₀.₂₅Ga₀.₇₅O₃": 14.0}, "atoms_held": [1, 4, 7, 10, 13, 16, 19, 21, 23, 25, 26, 28, 31, 34, 37, 39, 41, 44, 46, 48, 51, 53, 54, 56, 58, 60, 63, 66, 69, 72, 75, 78, 80, 82, 85, 88, 91, 93, 95, 98], "structure_before_relaxing_A": {"symbols": ["O", "O", "O", "O", "O", "O", "O", "O", "O", "O", "O", "O", "O", "O", "O", "O", "O", "O", "O", "O", "O", "O", "O", "O", "O", "O", "O", "O", "O", "O", "In", "In", "In", "Al", "Al", "Al", "Ga", "Ga", "Ga", "Ga", "Ga", "Ga", "Ga", "Ga", "Ga", "Ga", "Ga", "Ga", "Ga", "Ga", "O", "O", "O", "O", "O", "O", "O", "O", "O", "O", "O", "O", "O", "O", "O", "O", "O", "O", "O", "O", "O", "O", "O", "O", "O", "O", "O", "O", "O", "O", "In", "In", "Al", "Al", "Al", "Al", "Al", "Al", "Al", "Al", "Ga", "Ga", "Ga", "Ga", "Al", "Al", "Al", "Ga", "Ga", "Ga"], "cell": [[12.254, 0.0, 0.0], [0.0, 3.039, 0.0], [5.479195, 0.0, 28.342318]], "positions": [[1.863826, 0.0, 0.700384], [12.772853, 0.0, 6.42723], [11.42788, 0.0, 12.154076], [8.060545, 1.5195, 0.471579], [6.715572, 1.5195, 6.198425], [5.370599, 1.5195, 11.925271], [5.551472, 0.0, 1.361045], [4.206499, 0.0, 7.087891], [2.861526, 0.0, 12.814737], [11.958972, 1.5195, 1.504156], [10.613999, 1.5195, 7.231002], [9.269026, 1.5195, 12.957848], [9.684866, 0.0, 2.599188], [8.339893, 0.0, 8.326034], [6.99492, 0.0, 14.05288], [3.313929, 1.5195, 2.453299], [1.968956, 1.5195, 8.180145], [12.877983, 1.5195, 13.906991], [1.331437, 0.0, 3.173533], [12.240464, 0.0, 8.900379], [7.534432, 1.5195, 3.350351], [6.189459, 1.5195, 9.077197], [5.105568, 0.0, 4.176462], [3.760595, 0.0, 9.903308], [11.391391, 1.5195, 4.330888], [10.046418, 1.5195, 10.057734], [9.162024, 0.0, 5.180078], [7.817051, 0.0, 10.906924], [2.814063, 1.5195, 5.012792], [13.72309, 1.5195, 10.739638], [7.634461, 0.0, 1.816306], [6.289488, 0.0, 7.543152], [4.944515, 0.0, 13.269998], [1.510571, 1.5195, 1.824376], [12.419598, 1.5195, 7.551222], [11.074625, 1.5195, 13.278068], [3.195751, 0.0, 3.849309], [14.104778, 0.0, 9.576155], [9.488, 1.5195, 4.024526], [8.143027, 1.5195, 9.751372], [10.966371, 0.0, 1.237881], [9.621398, 0.0, 6.964727], [8.276425, 0.0, 12.691573], [4.564347, 1.5195, 1.074418], [3.219374, 1.5195, 6.801264], [14.128401, 1.5195, 12.52811], [12.375343, 0.0, 4.620053], [11.03037, 0.0, 10.346899], [6.090899, 1.5195, 4.50784], [4.745926, 1.5195, 10.234686], [10.017591, 0.0, 17.750941], [8.652642, 0.0, 23.361022], [4.017436, 1.5195, 17.571489], [14.906487, 1.5195, 23.18157], [13.758654, 0.0, 18.484429], [12.393705, 0.0, 24.09451], [7.9026, 1.5195, 18.621341], [6.537651, 1.5195, 24.231422], [5.651244, 0.0, 19.707783], [16.540295, 0.0, 25.317864], [11.489995, 1.5195, 19.546208], [10.125046, 1.5195, 25.156289], [10.897089, 0.0, 14.701514], [9.53214, 0.0, 20.311595], [8.167191, 0.0, 25.921676], [4.893341, 1.5195, 14.836806], [15.782392, 1.5195, 20.446887], [14.417443, 1.5195, 26.056968], [14.598558, 0.0, 15.581153], [13.233609, 0.0, 21.191234], [11.86866, 0.0, 26.801315], [8.710637, 1.5195, 15.752829], [7.345688, 1.5195, 21.36291], [5.980739, 1.5195, 26.972991], [6.546565, 0.0, 16.537499], [5.181616, 0.0, 22.14758], [16.070667, 0.0, 27.757661], [12.43679, 1.5195, 16.388804], [11.071841, 1.5195, 21.998885], [9.706892, 1.5195, 27.608966], [15.847342, 0.0, 18.91213], [14.482393, 0.0, 24.522211], [9.706411, 1.5195, 18.897356], [8.341462, 1.5195, 24.507437], [12.720735, 0.0, 15.287877], [11.355786, 0.0, 20.897958], [9.990837, 0.0, 26.508039], [6.838291, 1.5195, 15.452498], [5.473342, 1.5195, 21.062579], [16.362393, 1.5195, 26.67266], [6.917871, 0.0, 18.331859], [5.552922, 0.0, 23.94194], [12.769828, 1.5195, 18.18376], [11.404879, 1.5195, 23.793841], [9.615996, 0.0, 16.005278], [8.251047, 0.0, 21.615359], [6.886098, 0.0, 27.22544], [3.35288, 1.5195, 15.891548], [14.241931, 1.5195, 21.501629], [12.876982, 1.5195, 27.11171]]}, "structure_after_relaxing_A": {"symbols": ["O", "O", "O", "O", "O", "O", "O", "O", "O", "O", "O", "O", "O", "O", "O", "O", "O", "O", "O", "O", "O", "O", "O", "O", "O", "O", "O", "O", "O", "O", "In", "In", "In", "Al", "Al", "Al", "Ga", "Ga", "Ga", "Ga", "Ga", "Ga", "Ga", "Ga", "Ga", "Ga", "Ga", "Ga", "Ga", "Ga", "O", "O", "O", "O", "O", "O", "O", "O", "O", "O", "O", "O", "O", "O", "O", "O", "O", "O", "O", "O", "O", "O", "O", "O", "O", "O", "O", "O", "O", "O", "In", "In", "Al", "Al", "Al", "Al", "Al", "Al", "Al", "Al", "Ga", "Ga", "Ga", "Ga", "Al", "Al", "Al", "Ga", "Ga", "Ga"], "cell": [[12.254, 0.0, 0.0], [0.0, 3.039, 0.0], [5.479195, 0.0, 28.342318]], "positions": [[1.814166, 0.0, 0.633798], [12.772853, 0.0, 6.42723], [11.42228, -0.0, 12.174966], [8.05143, 1.5195, 0.473496], [6.715572, 1.5195, 6.198425], [5.374815, 1.5195, 11.92546], [5.555134, 0.0, 1.387331], [4.206499, 0.0, 7.087891], [2.856327, 0.0, 12.816986], [11.949233, 1.5195, 1.528621], [10.613999, 1.5195, 7.231002], [9.272733, 1.5195, 12.962029], [9.682545, 0.0, 2.599036], [8.339893, 0.0, 8.326034], [7.016501, 0.0, 14.07242], [3.301899, 1.5195, 2.424629], [1.968956, 1.5195, 8.180145], [12.864261, 1.5195, 13.941496], [1.331403, 0.0, 3.164453], [12.240464, 0.0, 8.900379], [7.536623, 1.5195, 3.356609], [6.189459, 1.5195, 9.077197], [5.098843, -0.0, 4.181566], [3.760595, 0.0, 9.903308], [11.388774, 1.5195, 4.342273], [10.046418, 1.5195, 10.057734], [9.162024, 0.0, 5.180078], [7.815913, -0.0, 10.909294], [2.814063, 1.5195, 5.012792], [13.717425, 1.5195, 10.747988], [7.635144, 0.0, 1.821586], [6.289488, 0.0, 7.543152], [4.94992, 0.0, 13.268446], [1.505064, 1.5195, 1.787112], [12.419598, 1.5195, 7.551222], [11.072829, 1.5195, 13.301847], [3.185218, 0.0, 3.838426], [14.104778, 0.0, 9.576155], [9.489063, 1.5195, 4.023871], [8.143027, 1.5195, 9.751372], [10.967819, 0.0, 1.240319], [9.621398, 0.0, 6.964727], [8.277759, 0.0, 12.687598], [4.578982, 1.5195, 1.069025], [3.219374, 1.5195, 6.801264], [14.10985, 1.5195, 12.541425], [12.375343, 0.0, 4.620053], [11.033262, -0.0, 10.354585], [6.090899, 1.5195, 4.50784], [4.745967, 1.5195, 10.232026], [10.014676, -0.0, 17.746092], [8.652642, 0.0, 23.361022], [4.019926, 1.5195, 17.565842], [14.906487, 1.5195, 23.18157], [13.758654, 0.0, 18.484429], [12.396558, -0.0, 24.090469], [7.9026, 1.5195, 18.621341], [6.538863, 1.5195, 24.229186], [5.651244, 0.0, 19.707783], [16.543064, 0.0, 25.324108], [11.489995, 1.5195, 19.546208], [10.127956, 1.5195, 25.157821], [10.895796, 0.0, 14.697936], [9.53214, 0.0, 20.311595], [8.171146, 0.0, 25.925798], [4.894244, 1.5195, 14.808922], [15.782392, 1.5195, 20.446887], [14.421043, 1.5195, 26.06893], [14.612682, 0.0, 15.564111], [13.233609, 0.0, 21.191234], [11.875804, 0.0, 26.806351], [8.712093, 1.5195, 15.733998], [7.345688, 1.5195, 21.36291], [5.985634, 1.5195, 26.97801], [6.551281, -0.0, 16.523421], [5.181616, 0.0, 22.14758], [16.080989, 0.0, 27.778094], [12.444991, 1.5195, 16.38654], [11.071841, 1.5195, 21.998885], [9.719361, 1.5195, 27.615026], [15.847342, 0.0, 18.91213], [14.485727, -0.0, 24.531002], [9.706411, 1.5195, 18.897356], [8.342707, 1.5195, 24.512924], [12.733443, 0.0, 15.285065], [11.355786, 0.0, 20.897958], [9.997425, 0.0, 26.513713], [6.838458, 1.5195, 15.431579], [5.473342, 1.5195, 21.062579], [16.367078, 1.5195, 26.690998], [6.91572, -0.0, 18.325721], [5.552922, 0.0, 23.94194], [12.770222, 1.5195, 18.184872], [11.404879, 1.5195, 23.793841], [9.612536, 0.0, 16.002182], [8.251047, 0.0, 21.615359], [6.890034, 0.0, 27.233723], [3.363986, 1.5195, 15.882595], [14.241931, 1.5195, 21.501629], [12.882104, 1.5195, 27.130637]]}}, "run_times": ["r²SCAN relaxation of a strained layer in the DFT code, 2 runs (20 atoms): 57 to 63 s each on 16 vCPUs (Intel Xeon).", "r²SCAN bands and permittivity of a strained layer in the DFT code, 2 runs (20 atoms): 110 to 188 s each on 16 vCPUs (AMD EPYC).", "r²SCAN, HSE06, dielectric-dependent hybrid and spin–orbit levels of a strained layer in the DFT code, 2 runs (20 atoms): 96 to 191 s each on 16 vCPUs (AMD EPYC).", "r²SCAN relaxation of the superlattice (100 atoms): 69 s on 16 vCPUs (AMD EPYC)."]}